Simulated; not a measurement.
{"title": "Diffusion of Ir through Rh, by vacancies", "series": ["Guests in Rh, on the host's site", "Ir in elemental metals, on the host's site"], "method": "Plane-wave PAW DFT in our DFT code, in a neutral periodic cell of the ideal crystal, of fixed size, at 0 K, with no zero-point energy or spin–orbit coupling. The learned potential PET-OMat-S 1.0 proposed starting structures, and gives none of the values. r²SCAN relaxed them with quicker settings: a 2×2×2 k-mesh, a smearing of 0.2 eV, coarser grids, larger cores for a host's late metals, and plane waves that fade out around 390 eV. r²SCAN's energies are single points at those structures, on a 6×6×6 mesh (interpolated from a coarser one) with that cutoff at 570 eV and a search for lower electronic and magnetic states, and are extrapolated from a smearing of 0.1 eV to none. PBEsol, RPBE and optB86b-vdW gave single points on the coarse mesh, with spin only where r²SCAN has moments and with those structures stretched to each one's own lattice, and take r²SCAN's correction for the mesh.", "search": "The potential found 3 forms and tried 26 paths between them. r²SCAN then made 4 relaxations, screened the saddles that could matter by single points, and made 2 climbing-image elastic bands, from bent starts. No saddle's vibrations were calculated. The search allows one vacancy, within 4.9 Å of the guest, and at most one host atom on a wrong site, so it leaves out clusters of vacancies. This is diffusion through the perfect lattice, while in a real film grain boundaries are often much faster.", "definitions": "The migration barrier is the highest saddle of the lowest path found on which the guest can travel without end, over the defect's lowest form. The pair has to travel as a whole, so the vacancy must also get round the guest, or leave it and come back. A binding energy is positive where the two attract. The activation energies are the highest saddle over the lone guest on its site, with and without the cost of making the vacancy, and hold at low temperature while few guests are paired. But where a vacancy costs less than the binding energy, most guests on these sites are paired in equilibrium, so the one with equilibrium vacancies counts from the pair, and equals the migration barrier. Clusters aren't allowed for. A guest that prefers another sort of site has to pay that difference too. A removed host atom joins the host. A relaxation volume is by how much the defect would swell a free crystal, and directions are on the conventional cell's three axes.", "known_errors": "Against measurements, the main method's activation energies were 7% off on average (0.23 eV, and at worst 32% too low, for Pt in Pt) for self-diffusion in 9 metals, and 6% off on average (0.22 eV, and at worst 17% too high, for Al in Zr) for 14 solutes in Ni, W, Ti and Zr. Differences between guests in one host were off by 0.28 eV, which is 74% of their mean size, and 10 of the 11 over 0.3 eV had the right sign. That misses our mark for the differences. The barrier wasn't checked apart from the other terms. In tests, a final mesh 1.6 times as dense moved 9 barriers by 0.01 eV on average (0.4% of their size, and 0.03 eV at most), and 21 vacancies' formation energies by 0.03 eV on average (1.4% of their size, and 0.13 eV at most). Cells of twice the size moved 14 barriers by 0.09 eV on average (3.0% of their size, and 0.39 eV at most), and 12 vacancies' formation energies by 0.07 eV on average (2.3% of their size, and 0.29 eV at most). VASP in our DFT code's place moved 7 barriers by 0.01 eV on average (0.3% of their size, and 0.02 eV at most), and 4 vacancies' formation energies by 0.01 eV on average (0.3% of their size, and 0.02 eV at most). The search can miss a lower path or form. Of 53 routes that a test searched again, twice as hard and with other potentials, 4 ended with a saddle or a resting form over 0.1 eV lower, and 2 with one that much higher, by up to 23% of the barrier. Binding energies are less sure in proportion. The denser mesh moved 7 of them by 0.03 eV on average (9% of their size, and 0.06 eV at most), and the larger cells moved 10 by 0.04 eV (10%, and 0.14 eV at most).", "host": {"name": "Rh", "structure": "face-centred cubic", "space_group": "Fm-3m (225)", "r²SCAN lattice constants, Å": [3.801, 3.801, 3.801], "r²SCAN bulk modulus, GPa": 280, "supercell": "108 sites, at least 11.4 Å from their images"}, "values": {"migration barrier, eV": {"r²SCAN": 2.29, "PBEsol": 2.48, "RPBE": 2.11, "optB86b-vdW": 2.27}, "vacancy's formation energy, eV": {"r²SCAN": 1.84, "PBEsol": 2.17, "RPBE": 1.75, "optB86b-vdW": 2.04}, "activation energy with equilibrium vacancies, eV": {"r²SCAN": 4.1, "PBEsol": 4.61, "RPBE": 3.83, "optB86b-vdW": 4.28}, "binding energy of the lowest pair, eV": {"r²SCAN": 0.03, "PBEsol": 0.04, "RPBE": 0.03, "optB86b-vdW": 0.03}, "activation energy at a fixed concentration of vacancies, eV": {"r²SCAN": 2.25, "PBEsol": 2.44, "RPBE": 2.07, "optB86b-vdW": 2.23}, "r²SCAN binding energy of a pair 4.66 Å apart, partly with the quicker settings, eV": -0.01, "the path's highest hop that moves the guest": {"in which": "the guest moves 2.64 Å", "its top over the lowest pair, eV": {"r²SCAN": 2.29, "PBEsol": 2.48, "RPBE": 2.11, "optB86b-vdW": 2.27}}, "directions": "That barrier is for travel in all three dimensions.", "agreement": "r²SCAN, PBEsol, RPBE and optB86b-vdW put the migration barrier from 2.11 to 2.48 eV, a spread of 16% of r²SCAN's value."}, "rates": {"about": "Each is log₁₀ of a rate in s⁻¹, as ν exp(−E/kT) with that functional's energy. ν is 2.8 THz, the frequency in a sine-shaped well of the limiting hop's r²SCAN height, length and mass. That leaves out the entropy and the number of equivalent hops, which can add two or more decades, and an error of 0.1 eV is 0.75 decades at 400 °C.", "one pair's passages over the highest saddle": {"100 °C": {"r²SCAN": -18.4, "PBEsol": -21.0, "RPBE": -16.0, "optB86b-vdW": -18.2}, "400 °C": {"r²SCAN": -4.7, "PBEsol": -6.1, "RPBE": -3.3, "optB86b-vdW": -4.5}, "800 °C": {"r²SCAN": 1.7, "PBEsol": 0.8, "RPBE": 2.6, "optB86b-vdW": 1.8}}, "one guest atom's, with equilibrium vacancies": {"100 °C": {"r²SCAN": -42.9, "PBEsol": -49.8, "RPBE": -39.2, "optB86b-vdW": -45.3}, "400 °C": {"r²SCAN": -18.2, "PBEsol": -22.0, "RPBE": -16.2, "optB86b-vdW": -19.6}, "800 °C": {"r²SCAN": -6.8, "PBEsol": -9.2, "RPBE": -5.5, "optB86b-vdW": -7.6}}}, "the lowest form, in r²SCAN": {"form": "The guest is on a site of Rh, 0.02 Å from its centre. Empty site: Rh (3.8 Å from the guest).", "guest's nearest atoms' distances, Å": {"Rh": [2.67, 2.67, 2.67, 2.67, 2.68, 2.68, 2.68, 2.68, 2.7, 2.7, 2.7, 2.7]}, "guest's Bader charge, e": -0.17, "guest's Bader volume, Å³": 15.2, "guest's moment, μB": 0.0, "relaxation volume, Å³": -4.5, "atoms around the guest (x y z from it, Å)": "Rh 0.00 -1.91 -1.87; Rh 0.00 -1.91 1.87; Rh 1.87 -1.91 0.00; Rh -1.87 -1.91 0.00; Rh 1.90 0.02 -1.90; Rh -1.90 0.02 -1.90; Rh 1.90 0.02 1.90; Rh -1.90 0.02 1.90; Rh 0.00 1.92 -1.90; Rh 1.90 1.92 0.00; Rh 0.00 1.92 1.90; Rh -1.90 1.92 0.00"}, "the highest saddle, in r²SCAN": {"on a hop in which": "the guest moves 2.64 Å", "guest's nearest atoms' distances, Å": {"Rh": [2.46, 2.46, 2.47, 2.47, 2.87, 2.87, 2.9, 2.9]}, "guest's Bader charge, e": -0.06, "guest's Bader volume, Å³": 18.2, "guest's moment, μB": 0.0, "relaxation volume, Å³": -1.3, "atoms around the guest (x y z from it, Å)": "Rh 0.97 -0.97 2.04; Rh 0.97 -0.97 -2.04; Rh -0.99 0.99 2.03; Rh -0.99 0.99 -2.03; Rh 0.87 -2.73 0.00; Rh 2.74 -0.87 0.00; Rh -2.75 0.89 0.00; Rh -0.89 2.76 0.00"}, "path": {"about": "Energies here are r²SCAN's with the quicker settings, over form A, which is the lowest with the final ones. These hops can be repeated without end, and each round advances the guest by 1.34 Å along [1 0 -1] on average.", "forms": {"A": {"energy, eV": 0.0, "form": "The guest is on a site of Rh, 0.02 Å from its centre. Empty site: Rh (3.8 Å from the guest)."}, "B": {"energy, eV": 0.03, "form": "The guest is on a site of Rh, 0.02 Å from its centre. Empty site: Rh (2.7 Å from the guest)."}}, "hops": [{"from": "A", "to": "B", "in which": "an atom of Rh moves 2.61 Å", "top, eV": 1.8}, {"from": "B", "to": "B", "in which": "the guest moves 2.64 Å", "top, eV": 2.16}, {"from": "B", "to": "A", "in which": "an atom of Rh moves 2.61 Å", "top, eV": 1.8}]}, "run_times": ["r²SCAN relaxation of the perfect supercell, in our DFT code (108 atoms): 53 s on 16 vCPUs (AMD EPYC).", "r²SCAN single points at the full cutoff, on the fine mesh with a search for lower electronic states, and on the coarse mesh, in our DFT code, 6 runs (107 to 108 atoms): 1,234 to 4,604 s each on 16 vCPUs (AMD EPYC, Intel Xeon).", "single points in PBEsol, RPBE, optB86b-vdW, in our DFT code, 4 runs (107 to 108 atoms): 337 to 1,367 s each on 8 vCPUs (AMD EPYC, Intel Xeon).", "relaxations of a reference crystal or molecule in each functional, in our DFT code, 4 runs (1 atoms): 8 to 71 s each on 8 vCPUs (AMD EPYC, Intel Xeon).", "a search for forms and paths with the learned potential PET-OMat-S 1.0, which only proposes structures (107 atoms): 263 s on 8 vCPUs (AMD EPYC).", "a stretch of the search for the lowest path, which is many r²SCAN relaxations and elastic bands, in our DFT code (107 atoms): 887 s on 16 vCPUs (AMD EPYC).", "a search for single sites' forms with the learned potential PET-OMat-S 1.0, which only proposes structures, 2 runs (107 to 108 atoms): 39 to 76 s each on 4 vCPUs (Intel Xeon).", "r²SCAN relaxations of one site, in our DFT code, 2 runs (107 to 108 atoms): 56 to 147 s each on 8 vCPUs (AMD EPYC)."]}